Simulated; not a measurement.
{"material": "amorphous In₅₀Sn₂₉Al₂₁ oxide", "nominal_atomic_percent": {"Al": 7.94, "In": 18.9, "O": 62.19, "Sn": 10.96}, "how_its_cells_were_made": "The learned potential PET-MAD-S 1.6 cooled 6 melts of about 100 atoms (starting temperature 3400 to 4200 K) at 75 to 250 K/ps, with its pressure corrected to DFT's, to 45% of their starting temperature, and then to 300 K in a few ps. VASP, in r²SCAN+rVV10 without spin, then relaxed each glass's atoms and volume at 0 K. Springs kept the hot anions from pairing. So fast a quench leaves more disorder than a real glass has, and the composition may really crystallise or unmix.", "cell": "Number 2 of 6. One cell's values scatter about the glass's.", "atoms_in_the_cell": {"Al": 8, "In": 20, "O": 64, "Sn": 11}, "structure": {"method": "A learned potential's quench, last relaxed in r²SCAN+rVV10 by our DFT code.", "cubic_cell_side_angstrom": 10.869, "positions_angstrom": {"Al": [[1.94, 5.9, 7.75], [1.32, 3.07, 5.92], [5.18, 1.54, 8.95], [5.09, 9.34, 5.51], [8.1, 10.09, 4.88], [10.37, 3.33, 8.49], [5.56, 0.65, 3.36], [4.06, 1.94, 1.04]], "In": [[10.59, 0.07, 7.55], [2.2, 0.14, 10.28], [7.5, 9.54, 7.92], [10.27, 4.96, 0.18], [8.06, 5.21, 2.69], [5.07, 6.99, 8.28], [2.65, 3.85, 10.06], [4.91, 7.95, 2.44], [7.52, 7.32, 0.15], [7.06, 6.9, 5.59], [10.12, 1.42, 0.19], [5.07, 3.73, 3.8], [2.73, 0.42, 5.16], [3.5, 6.4, 4.78], [5.27, 9.71, 10.33], [7.08, 1.55, 6.12], [1.54, 9.38, 2.4], [5.31, 5.23, 1.04], [7.16, 2.42, 0.76], [2.25, 8.93, 7.58]], "O": [[6.79, 6.7, 2.01], [0.66, 1.23, 5.91], [6.14, 10.86, 8.82], [9.06, 3.29, 0.46], [8.8, 0.1, 6.35], [9.44, 10.52, 3.61], [5.25, 7.79, 4.5], [5.57, 1.27, 1.72], [0.64, 4.03, 9.65], [0.98, 7.52, 0.98], [5.9, 8.19, 6.82], [2.61, 5.92, 9.44], [9.14, 4.56, 8.87], [3.86, 8.54, 9.16], [2.2, 1.99, 0.55], [6.27, 9.21, 1.24], [9.5, 6.0, 5.77], [4.41, 7.06, 0.54], [9.41, 9.87, 9.11], [8.87, 2.4, 4.56], [3.0, 2.41, 5.66], [9.95, 5.68, 2.14], [10.75, 1.95, 2.12], [0.57, 9.28, 6.27], [2.16, 4.29, 7.09], [6.5, 2.61, 9.67], [1.23, 8.44, 9.43], [8.96, 8.16, 7.13], [0.76, 3.12, 4.2], [7.0, 10.51, 3.49], [6.55, 10.32, 5.87], [2.81, 7.76, 3.02], [1.45, 4.72, 1.45], [7.41, 5.0, 4.63], [1.59, 5.65, 4.47], [1.7, 10.87, 8.33], [9.03, 8.57, 1.06], [5.89, 1.98, 4.44], [3.61, 9.84, 6.34], [3.51, 2.46, 2.76], [3.57, 2.54, 8.74], [5.06, 4.89, 8.33], [0.36, 10.41, 0.54], [3.1, 6.98, 6.92], [4.39, 10.38, 4.0], [8.37, 8.33, 4.65], [6.91, 5.36, 10.46], [0.16, 8.02, 3.59], [8.27, 0.64, 0.73], [7.39, 6.01, 7.59], [10.24, 1.68, 8.97], [0.4, 6.63, 7.53], [10.61, 3.55, 6.75], [4.32, 3.58, 0.38], [4.68, 4.78, 5.58], [4.29, 0.77, 10.42], [1.46, 0.25, 3.51], [6.61, 3.84, 2.17], [5.44, 2.05, 7.24], [3.01, 9.49, 0.73], [6.61, 8.19, 9.43], [7.8, 3.3, 7.03], [4.36, 5.49, 2.95], [9.55, 6.88, 10.04]], "Sn": [[10.42, 8.77, 10.44], [7.01, 4.31, 8.71], [4.08, 3.51, 7.02], [10.54, 1.27, 4.07], [10.26, 7.91, 5.45], [1.02, 6.36, 2.73], [8.09, 10.02, 1.96], [2.67, 7.63, 10.62], [1.62, 2.93, 2.38], [9.37, 6.43, 8.02], [8.99, 4.06, 5.63]]}}, "density": {"method": "The volume that VASP's r²SCAN+rVV10 gave after the learned potential's quench.", "known_error": "It was 4% from the measured density (root mean square) in 45 oxide glasses and dense films.", "g_per_cm3": 6.26}, "thermal_conductivity": {"method": "Calculated by the harmonic theory of Allen and Feldman, in r²SCAN+rVV10 without spin, by our plane-wave PAW DFT code. That relaxed the cell's atoms again at its volume, to 0.003 eV/Å, and found its force constants by perturbation theory, at 500 eV and Γ. They were interpolated to 4×4×4 wavevectors, with the long-ranged forces of the Born charges. A mode's diffusivity sums its couplings to the others by the heat flux, and we gave that sum's delta function a Gaussian's standard deviation of 1.1 meV, which is four spacings of the lower half of the modes. The modes have Bose–Einstein statistics, and the structure is frozen at every temperature. Anharmonicity, the long free paths of sound waves, any electrons' heat and a film's interfaces are left out.", "known_error": "It usually reads low, and it failed its check on films. For about 55 bulk oxide glasses at room temperature, it gave a median 0.8 of the measured value, and 0.65 to 1.1 for eight in ten. About a quarter of those were measured as diffusivities, which we multiplied by our own heat capacities. For 19 oxide and nitride films the median was 0.8 too, but that range was 0.5 to 1.6, and it predicted the changes between one laboratory's films no better than assuming none. In–Zn and In–Ga–Zn oxides read 0.45 to 0.75, and no oxide of Hf or Zr could be checked. Other temperatures are nearly unchecked, and the cold values can be much lower still, as Si₃N₄'s was at 100 K.", "at_300_k_w_per_m_k": 0.774, "along_x_y_and_z_at_300_k_w_per_m_k": [0.767, 0.769, 0.785], "by_temperature_w_per_m_k": {"100 K": 0.413, "150 K": 0.552, "200 K": 0.652, "250 K": 0.723, "300 K": 0.774, "400 K": 0.836, "500 K": 0.87, "600 K": 0.891}}, "dielectric_response": {"method": "Perturbation theory in r²SCAN+rVV10 by our DFT code, on a shifted 2×2×2 mesh, with the ions' part from the harmonic modes at Γ. One soft mode can dominate that part in a cell.", "known_error": "These weren't themselves checked against measurements. In 356 oxide cells both constants were a median 2% above those of a method in VASP, whose static constant erred by about 25% against measured oxides. That one was 1.6 to 1.8 times too high for five of nine films with much La or Zr, and only 0.4 to 0.6 of the four highest measured constants, those of Nb₂O₅, SrTa₂O₆, LaLuO₃ and a bismuth borate.", "electronic_dielectric_constant": 4.14, "static_dielectric_constant": 16.4, "mean_born_charges_e": {"Al": 2.89, "In": 3.32, "O": -2.08, "Sn": 3.99}}, "notes_on_the_results": {"remarks": ["1 of the 6 melts showed Bragg peaks at first, and ended amorphous only when cooled again, faster."]}, "run_times": ["r²SCAN+rVV10 relaxation, perturbation theory with a field and Allen–Feldman sums in our DFT code (103 atoms): 646 s on 16 vCPUs (AMD EPYC)."]}